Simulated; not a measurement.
{"formula": "C12H20CuN10O6", "space_group": "P-1", "property": "refractive index and optical absorption", "method": {"name": "r²SCAN+rVV10 by independent particles, moved to HSE06's gap, without excitons, local fields, phonons or spin–orbit coupling", "program": "dft", "known_error": "We have no test on magnets, and in our tests on 54 other crystals with direct gaps over 1.2 eV, it missed the refractive index measured below the gap by 3% on average."}, "notes": ["In a magnet one shift for all transitions is crude, and those within an ion's own shell, which colour many such crystals, are missing. Local fields, which are strong in a molecule or a molecular ion, would lower the index most along its bonds, and can halve the birefringence, though they hardly changed a carbonate's.", "The onsets share the error of HSE06's gap. In our tests on nine magnetic oxides of copper, HSE06's gap was always wider than the measured one, by 1.4 eV on average.", "Coordinates of k are in the reciprocal axes of the conventional cell.", "The remaining notes are on the crystal's structure and ground state.", "Without a U, the gap in r²SCAN+rVV10 of a compound with moments on an open d shell can be several times too narrow.", "r²SCAN+rVV10 can choose the wrong magnetic order, or give one to a crystal that really has none."], "caution": "Some of these results are doubtful; see the notes after them.", "values": {"refractive_index_at_long_wavelengths": 1.69, "electronic_permittivity": 2.86, "refractive_index_at_589_nm": 1.72, "refractive_index_at_589_nm_by_polarisation": {"at 47° from a": 1.48, "at 23° from b": 1.81, "at 50° from c": 1.84}, "birefringence_at_long_wavelengths": 0.338, "birefringence_at_589_nm": 0.361, "abbe_number": 39, "onset_of_direct_absorption_at_1_per_μm_eV": 4.27, "onset_above_band_gap_eV": 0.02, "onset_of_direct_absorption_at_10_per_μm_eV": 5.8, "direct_absorption_at_589_nm_per_μm": 0, "efficiency_of_an_ideal_solar_cell_0.5_μm_thick_by_direct_absorption_percent": 0.0}, "structure": {"cell": {"a": 5.32, "b": 9.178, "c": 9.26, "alpha": 74.36, "beta": 77.36, "gamma": 86.46}, "sites": [["Cu", "1a", 0, 0, 0], ["C", "2i", 0.0231, 0.3732, 0.1847], ["C", "2i", 0.1363, 0.2987, 0.0718], ["C", "2i", 0.1929, 0.7077, 0.7292], ["C", "2i", 0.367, 0.3433, 0.947], ["C", "2i", 0.3838, 0.6745, 0.5997], ["C", "2i", 0.3911, 0.9362, 0.7695], ["O", "2i", 0.0462, 0.1413, 0.575], ["O", "2i", 0.1157, 0.3484, 0.6315], ["O", "2i", 0.1733, 0.8107, 0.2162], ["N", "2i", -0.0003, 0.8236, 0.9115], ["N", "2i", 0.0024, 0.7716, 0.3374], ["N", "2i", 0.2027, 0.8274, 0.7903], ["N", "2i", 0.3349, 0.0243, 0.861], ["N", "2i", 0.3938, 0.0608, 0.3355], ["H", "2i", 0.0845, 0.4766, 0.201], ["H", "2i", 0.2496, -0.0123, 0.3456], ["H", "2i", 0.3105, 0.5825, 0.5672], ["H", "2i", 0.3349, 0.3271, 0.84], ["H", "2i", 0.3507, 0.1332, 0.4026], ["H", "2i", 0.4067, 0.4626, 0.9279], ["H", "2i", 0.4189, 0.7718, 0.4996], ["H", "2i", 0.4795, 0.0976, 0.8465], ["H", "2i", 0.43, 0.3613, 0.3704], ["H", "2i", 0.4621, 0.7214, 0.0267]], "relaxed_in": "r²SCAN+rVV10", "starting_structure": "a measured one from the Crystallography Open Database"}, "ground_state": {"method": "r²SCAN+rVV10", "program": "dft", "energy_above_hull_meV_per_atom": 328, "magnetic_order": "ferromagnetic", "kind_of_order_is_decided_in_this_method": false}, "notes_on_the_results": {"notes": ["Every transition is moved up by 1.98 eV, which makes the least direct gap 4.26 eV, as in HSE06. That is also its band gap, to within 0.02 eV.", "The transition across r²SCAN+rVV10's least direct gap, at the zone-boundary point k = (0.5, 0.5, 0), is forbidden or nearly so: its Kane energy 2|p|²/m is under 0.01 eV. The first transition at that point whose mean Kane energy is 1 eV or more lies 2.31 eV higher.", "Some polarisation reaches 1 per μm at 4.26 eV, but from 4.60 to 5.40 eV none does, and only at 5.70 eV do they all. The first polarisation lies at 33° from a and the last at 28° from a, 57° apart. In between, the strongest absorption falls back to 0.02 per μm, at 4.70 eV.", "Up to 11 eV, the mean ε₂, smoothed by 0.1 eV, has peaks of 3.2 at 6.9 eV, 2.6 at 7.7 eV and 2.1 at 8.5 eV.", "A weaker band lies below the main absorption, and the onset at 1 per μm may be either's.", "The remaining notes are on the crystal's structure and ground state.", "Its volume ends 8% smaller than in the measured structure from which it began. The calculation leaves out thermal and zero-point expansion.", "The magnetic order is undecided, since the lowest states are too close to rank with confidence."]}, "run_times": {"this_property": ["HSE06 single point with band energies (49 atoms, 16 k-points, bands at 5 k-points, spin-polarised): 69 s on 16 vCPUs (Intel Xeon).", "r²SCAN+rVV10 single point with independent-particle optics (49 atoms, 96 k-points, 197 bands, k·p interpolation between the k-points, spin-polarised): 1.7 min on 16 vCPUs (Intel Xeon).", "r²SCAN+rVV10 single point with independent-particle optics (49 atoms, 96 k-points, 1 k-point for the optics, 62 empty bands, spin-polarised): 2.2 min on 16 vCPUs (Intel Xeon).", "Together these used 81 vCPU-minutes."]}}